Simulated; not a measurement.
{"formula": "SnSbSe4", "space_group": "C2/m", "property": "plasma frequency and Fermi velocity", "method": {"name": "r²SCAN+rVV10", "program": "The DFT code and BoltzTraP2 26.3.1", "known_error": "In our tests on 28 metals, its plasma frequencies missed the measured ones by 13% in the median and were mostly too high, most of all in the magnets Fe and FeSn, at 1.7 and 2.6 times the measured."}, "notes": ["BoltzTraP2 interpolated the bands from 396 irreducible k-points. The sums over the Fermi surface are at 300 K, without spin–orbit coupling. The plasma frequency is Drude's, unscreened. All electrons are taken to have one mean free path λ, which isn't calculated. Correlations that make electrons heavier are left out."], "structure": {"cell": {"a": 12.561, "b": 3.839, "c": 6.667, "beta": 100.13}, "sites": [["Sn", "2a", 0, 0, 0], ["Sb", "2d", 0, 0.5, 0.5], ["Se", "4i", 0.1317, 0, 0.3703], ["Se", "4i", 0.3706, 0, 0.1173]], "relaxed_in": "r²SCAN+rVV10", "starting_structure": "a calculated one from the Alexandria database"}, "values": {"plasma_frequency_eV": 2.74, "rms_fermi_velocity_1e5_m_per_s": 4.83, "resistivity_times_mean_free_path_1e-16_ohm_m2": 32.8, "lowest_plasma_frequency_eV": 1.87, "highest_plasma_frequency_eV": 3.14, "resistivity_times_mean_free_path_along_best_axis_1e-16_ohm_m2": 25.8, "resistivity_times_mean_free_path_along_worst_axis_1e-16_ohm_m2": 67.2}, "ground_state": {"method": "r²SCAN+rVV10", "program": "dft", "energy_above_hull_meV_per_atom": 31, "magnetic_order": "none"}, "notes_on_the_results": {"notes": ["The plasma frequency is 3.14 eV along b, 3.04 at 5° from c and 1.87 at 5° from the normal to the bc plane, with a root mean square of 2.74. On their own k-mesh, these sums have 0.33 states per eV and atom at the Fermi level.", "The resistivity times λ is 25.8 × 10⁻¹⁶ Ω m² at 5° from c, 26.5 along b and 67.2 at 5° from the normal to the bc plane, with a harmonic mean of 32.8."]}, "run_times": {"this_property": ["r²SCAN+rVV10 single point with band energies, 3 runs (6 atoms, 288 k-points): from 10 s (bands at 396 k-points) to 15 s (bands at 320 k-points) on 16 vCPUs (AMD EPYC), summing to 36 s.", "BoltzTraP2, band interpolation and Boltzmann transport, 2 runs (6 atoms, 2 bands): 3 s (121 irreducible k-points) and 3 s (396 irreducible k-points) on 4 vCPUs (AMD EPYC).", "Together these used 10 vCPU-minutes."]}}